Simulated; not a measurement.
{"formula": "YAg7Ga5", "space_group": "Imm2", "property": "orbital make-up of the electronic states", "method": {"name": "r²SCAN, with Löwdin's projections of the states", "program": "our DFT code", "known_error": "In our tests on 61 crystals, our DFT code and VASP agreed within 0.05 eV on a centre and 1 point on a share nine times in ten, but another choice of orbitals often changes a share by 10 to 60% of itself, and typically moves a centre by 0.1 eV, or by 0.3 for an early metal's d and 0.7 for a metal's p."}, "notes": ["Our DFT code projects the states on free atoms' orbitals, made orthogonal by Löwdin's method, and our own script averages over energy, so counts and shares are approximate.", "A shell's centre is the mean energy of the middle 80% of its filled states, over all its element's atoms, and its marks are the means around their 10% and 90% points. Its count includes its share of the bonds, so a formally empty shell has one too.", "Energies are from the Fermi level, and states are counted down to −12 eV, or −17 for Y 4d, Ga 4s and Ga 4p. A shell may have gaps between its marks, so its centre is a mean and needn't be a level. Weight in a distant band can pull a mark far out, and the centre too.", "Densities of states are of both spins, and are converged to about 5%, except beside narrow peaks and in dips. Those at the Fermi level are averaged over about 0.1 eV, so beside a steep edge they take in its tail.", "The rest of the states lies in shells that aren't named, such as most elements' outer s, or in no orbital, as between the atoms. Most metals' empty p shells aren't projected on, so their neighbours' counts and shares take in part of that weight.", "The d shell of Y is wide enough to take in part of the neighbours' states, so its weight in the filled states and at the Fermi level can be too high."], "values": {"filled_shells": {"Y 4d": {"electrons_per_atom": 2.1, "centre_eV": -2.31, "lower_mark_eV": -6.8, "upper_mark_eV": -0.3}, "Ag 4d": {"electrons_per_atom": 9.8, "centre_eV": -5.38, "lower_mark_eV": -6.5, "upper_mark_eV": -4.1}, "Ga 4s": {"electrons_per_atom": 1.2, "centre_eV": -7.08, "lower_mark_eV": -10.2, "upper_mark_eV": -1.6}, "Ga 4p": {"electrons_per_atom": 2.5, "centre_eV": -3.92, "lower_mark_eV": -8.2, "upper_mark_eV": -0.8}}, "states_at_the_fermi_level_per_eV_per_atom": 0.29, "mean_states_per_eV_per_atom_in_ranges_from_the_fermi_level": {"−1.5 to 0 eV": 0.31, "−0.3 to 0 eV": 0.29, "0 to 0.3 eV": 0.29, "0 to 1.5 eV": 0.3}, "shares_at_the_fermi_level_percent": {"Ga 4p": 35, "Y 4d": 24, "Ag 4d": 9, "Ga 4s": 9, "the rest": 24}, "states_at_the_fermi_level_per_eV_per_atom_of_its_element": {"Y 4d": 0.89, "Ag 4d": 0.048, "Ga 4s": 0.065, "Ga 4p": 0.26}}, "structure": {"cell": {"a": 5.275, "b": 9.381, "c": 9.213}, "sites": [["Y", "2a", 0, 0, 0], ["Ag", "2a", 0, 0, 0.3394], ["Ag", "2a", 0, 0, 0.6464], ["Ag", "2b", 0, 0.5, 0.2805], ["Ag", "4d", 0, 0.289, 0.5016], ["Ag", "4d", 0, 0.349, 0.9949], ["Ga", "2b", 0, 0.5, 0.7126], ["Ga", "8e", 0.2492, 0.2542, 0.2501]], "relaxed_in": "r²SCAN", "starting_structure": "a calculated one from the Alexandria database"}, "ground_state": {"method": "r²SCAN", "program": "our DFT code", "energy_above_hull_meV_per_atom": 66, "magnetic_order": "none"}, "notes_on_the_results": {"notes": ["Within 1.5 eV of the Fermi level the density of states, per eV and atom and averaged over about 0.1 eV, is highest (0.40) at +0.85 eV. Within 1.5 eV of the Fermi level it is lowest (0.23) at +0.35 eV."]}, "run_times": {"this_property": ["Our DFT code, r²SCAN single point with density of states (13 atoms, 8×8×8 k-mesh, 14×14×14 k-mesh for the density of states): 4.3 min on 16 vCPUs (Intel Xeon)."]}}